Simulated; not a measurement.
{"formula": "Ba2Au6SnSb", "space_group": "C2/m", "property": "Mössbauer parameters", "of": {"nucleus": "121Sb"}, "method": {"name": "r²SCAN", "program": "dft", "known_error": "In our tests its isomer shifts missed 16 measured ones by 0.5 mm/s on average, and its quadrupole couplings missed 83 measured ones of various elements, three of them Sb's, by 10% in the median."}, "notes": ["The parameters are for atoms at rest. Velocities are for the γ ray of 37.13 keV. The coupling is eQVzz, for the ground level's tabulated quadrupole moment Q of −543 mb (Stone, IAEA, INDC(NDS)-0833, 2021).", "The isomer shift is against InSb, from the density at the nucleus by a straight line that is fitted to the measured shifts of 16 sites. In our tests that line put InSb itself at +0.47 mm/s, and not at zero. How well it ranks similar crystals hasn't been tested.", "Spin–orbit coupling is left out, which can move the gradients at and beside Au, Sn and Sb. In our tests it moved some heavy elements' by next to nothing, and Bi's in Bi₂Se₃ by over half."], "values": {"sites": {"Sb": {"isomer_shift_mm_per_s": -0.42, "quadrupole_coupling_mm_per_s": -9.65, "Vzz_1e21_V_per_m2": 22.0, "asymmetry": 0.58, "Vzz_axis": "at 35° to its shortest bond (to Au)"}}}, "structure": {"cell": {"a": 13.634, "b": 5.712, "c": 9.476, "beta": 133.52}, "sites": [["Ba", "4i", 0.2449, 0, 0.708], ["Au", "4i", 0.2495, 0, 0.0963], ["Au", "8j", 0.0047, 0.2521, 0.7604], ["Sn", "2a", 0, 0, 0], ["Sb", "2d", 0, 0.5, 0.5]], "relaxed_in": "r²SCAN", "starting_structure": "a calculated one from the Alexandria database"}, "ground_state": {"method": "r²SCAN", "program": "dft", "energy_above_hull_meV_per_atom": 115, "magnetic_order": "none"}, "notes_on_the_results": {"notes": ["By Löwdin's projections, Sb's valence shell holds 1.70 s and 3.66 p electrons, of which the p orbital along the axis of Vzz holds 1.10 electrons, and the two across it 1.28 each on average. These counts move charge from anions to cations, so they compare only between sites with like neighbours, and to about 0.03 electron. In our tests an imbalance of under 0.2 electron followed the gradient poorly. In a few test crystals an s electron was worth about −19 mm/s of shift, and a p electron +1."]}, "run_times": {"this_property": ["r²SCAN single point with electric field gradients, 2 runs (10 atoms): 63 s (1,440 k-points) and 75 s (768 k-points) on 16 vCPUs (Intel Xeon).", "r²SCAN single point (10 atoms, 360 k-points): 55 s on 16 vCPUs (Intel Xeon).", "Together these used 51 vCPU-minutes."]}}